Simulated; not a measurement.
{"formula": "Nb3Si", "space_group": "P4_2/n", "property": "pair of antisites", "of": {"defect": "Nb and Si on each other's sites", "charge": 0}, "method": {"name": "r²SCAN supercell, relaxed in a fixed cell", "program": "dft", "known_error": "It wasn't checked against measurement; in our tests larger cells changed it by up to 0.52 eV, and may change it by more where the two atoms aren't neighbours or leave their sites."}, "notes": ["Two nearby atoms of unlike elements, from among Nb and Si, were exchanged in a supercell of 64 atoms that repeats every 10.4 Å, and all atoms were relaxed in the fixed cell.", "An element's sites are numbered in the order in which the structure lists them."], "structure": {"origin_choice": 2, "cell": {"a": 10.227, "c": 5.206}, "sites": [["Nb", "8g", 0.0363, 0.5602, 0.2351], ["Nb", "8g", 0.1042, 0.2335, 0.0239], ["Nb", "8g", 0.153, 0.6652, 0.7157], ["Si", "8g", 0.0444, 0.2216, 0.5303]], "relaxed_in": "r²SCAN", "starting_structure": "a measured one from the Crystallography Open Database"}, "values": {"energy_to_exchange_two_nearby_atoms_eV": 3.24}, "ground_state": {"method": "r²SCAN", "program": "dft", "energy_above_hull_meV_per_atom": 11, "magnetic_order": "none"}, "notes_on_the_results": {"notes": ["The cheapest pair is Nb3–Si (2.66 Å), whose exchange takes 3.24 eV.", "The mean distance to the atoms that were nearest to each site goes from 2.64 to 2.48 Å with Si on Nb3's site (2 Nb and 1 Si, which end at 2.32 to 2.60 Å) and from 2.66 to 2.84 Å with Nb on Si's site (8 Nb and 1 Si, which end at 2.53 to 3.38 Å). Those atoms are each site's nearest before the swap, and needn't be so afterwards. The distances that shorten by 0.4 Å or more, to under 3.6 Å, are 2 Nb–Si from 3.18 to 2.70 Å and 1 Nb–Nb from 4.24 to 3.54 Å. In all, 1 Si and 1 Nb move by 0.6 to 0.7 Å.", "A learned potential (PET-OMat) gave DFT its first guesses, and found no other low minimum by pushing the atoms around this pair, leaving aside any in which it goes back. Also relaxed: Nb3–Si (2.61 Å), 0.45 eV higher; Nb1–Si (2.67 Å), 0.70 eV higher; Nb1–Si (2.58 Å), 0.80 eV higher; Nb2–Si (2.64 Å), 0.90 eV higher; Nb1–Si (2.85 Å), 0.95 eV higher; Nb2–Si (2.71 Å), 1.07 eV higher. That comparison is only on the relaxation's coarser k-points. A further pair was relaxed only with that potential, which puts Nb2–Si (2.59 Å) higher, though it can misrank them."]}, "run_times": {"this_property": ["The learned potential PET-OMat, relaxations of a supercell with an antisite pair (64 atoms, 8 defect positions): 38 s on 16 vCPUs (AMD EPYC).", "r²SCAN relaxation in a fixed cell, 8 runs (64 atoms, 3×3×3 k-mesh): from 1.7 min (5 steps) to 3.3 min (9 steps) on 16 vCPUs (AMD EPYC), summing to 17 min.", "r²SCAN single point, 17 runs: from 10 s (32 atoms, 54 k-points) to 5.0 min (64 atoms, 3×3×3 k-mesh, spin-polarised) on 16 vCPUs (AMD EPYC), summing to 57 min.", "Together these used 20 vCPU-hours.", "Its runs, timed or not, include those on the perfect crystal."]}}